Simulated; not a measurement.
{"series": "A free film of polar orthorhombic (Pca2₁) HfO2 with (111) faces, 6 layers of cations thick, in a 1×2 cell, at its crystal's own lattice, with 2 × (OH⁻ added on the polarisation's positive face and H⁺ added on its negative one) in the cell, doped with 1 × (a dopant's neutral group) in the cell", "what_changes": "the dopant", "about": "These values are gathered from the members' own records, and the series may have further members that aren't given here. A pair of members is compared in the methods that have both. The methods disagree on it if two put it in opposite orders, each by more than any stated margin, and it's otherwise too close to tell if one is within that margin. Signs are counted likewise. A percentage is null where the mean size is within the margin. Agreement between methods doesn't show that they're right.", "quantities": [{"quantity": "the segregation energy from the middle to the top layer, in eV for each atom of the first-named dopant", "methods_and_checks": ["Single points, in VASP unless another code is named, on r²SCAN+rVV10 structures that the learned potential PET-MAD searched, at 0 K with static nuclei. One-shot HSE06 is HSE06's energy and levels on r²SCAN+rVV10's orbitals, without self-consistency. Each member is in the lowest form that was found to keep its phase and its dopants' depth, and their sites in those needn't be alike. r²SCAN+rVV10's segregation energies, against 4 estimated from annealed surfaces (Y in ZrO2 and Al2O3, Ca in MgO and Mg in Al2O3): 143% off on average (our mark is 50%), and 3 are too large in size; 4 of 4 have the right sign. This missed our marks. Their trends across dopants, and the solution energies, are unchecked. A search with twice the effort, from another seed, found a lower form, by over 0.05 eV a cell, in 3 of 35 of the dopants' depths that keep their phase. The largest gain was 1.05 eV a cell, or 70% of their mean solution energy."], "members": [{"member": "2 Al for Hf and 1 O vacancy", "note": "Its record lists doubts. Its top is the polarisation's negative face.", "r²SCAN+rVV10": -1.167, "r²SCAN": -1.113, "PBEsol": -1.023, "LDA": -1.123, "one-shot HSE06": -1.113}, {"member": "2 La for Hf and 1 O vacancy", "note": "Its record lists doubts. Its top is the polarisation's negative face.", "r²SCAN+rVV10": -1.862, "r²SCAN": -1.822, "PBEsol": -1.629, "LDA": -1.671, "one-shot HSE06": -1.803}, {"member": "2 Y for Hf and 1 O vacancy", "note": "Its record lists doubts. Its top is the polarisation's negative face.", "r²SCAN+rVV10": -1.342, "r²SCAN": -1.306, "PBEsol": -1.183, "LDA": -1.152, "one-shot HSE06": -1.266}, {"member": "1 Si for Hf", "note": "Its top is the polarisation's negative face.", "r²SCAN+rVV10": -1.386, "r²SCAN": -1.458, "PBEsol": -1.18, "LDA": -1.045, "one-shot HSE06": -1.458}], "agreement": {"margin": 0.03, "all methods": {"on_each_member's_sign": {"agree": 4, "disagree": 0}, "on_each_pair's_order": {"agree": 3, "disagree": 2, "too_close_to_tell": 1}}, "r²SCAN against r²SCAN+rVV10": {"on_each_member's_sign": {"agree": 4, "disagree": 0}, "on_each_pair's_order": {"agree": 6, "disagree": 0}, "mean_difference": 0.0145, "mean_absolute_difference_as_percent_of_the_mean_size": 3.5, "mean_absolute_difference_in_changes_between_members_as_percent_of_their_mean_size": 17.9}, "PBEsol against r²SCAN+rVV10": {"on_each_member's_sign": {"agree": 4, "disagree": 0}, "on_each_pair's_order": {"agree": 5, "disagree": 0, "too_close_to_tell": 1}, "mean_difference": 0.186, "mean_absolute_difference_as_percent_of_the_mean_size": 12.9, "mean_absolute_difference_in_changes_between_members_as_percent_of_their_mean_size": 14.7}, "LDA against r²SCAN+rVV10": {"on_each_member's_sign": {"agree": 4, "disagree": 0}, "on_each_pair's_order": {"agree": 3, "disagree": 2, "too_close_to_tell": 1}, "mean_difference": 0.192, "mean_absolute_difference_as_percent_of_the_mean_size": 13.3, "mean_absolute_difference_in_changes_between_members_as_percent_of_their_mean_size": 41.9}, "one-shot HSE06 against r²SCAN+rVV10": {"on_each_member's_sign": {"agree": 4, "disagree": 0}, "on_each_pair's_order": {"agree": 6, "disagree": 0}, "mean_difference": 0.0293, "mean_absolute_difference_as_percent_of_the_mean_size": 4.5, "mean_absolute_difference_in_changes_between_members_as_percent_of_their_mean_size": 21.1}}}, {"quantity": "the segregation energy from the middle to the bottom layer, in eV for each atom of the first-named dopant", "methods_and_checks": ["Single points, in VASP unless another code is named, on r²SCAN+rVV10 structures that the learned potential PET-MAD searched, at 0 K with static nuclei. One-shot HSE06 is HSE06's energy and levels on r²SCAN+rVV10's orbitals, without self-consistency. Each member is in the lowest form that was found to keep its phase and its dopants' depth, and their sites in those needn't be alike. r²SCAN+rVV10's segregation energies, against 4 estimated from annealed surfaces (Y in ZrO2 and Al2O3, Ca in MgO and Mg in Al2O3): 143% off on average (our mark is 50%), and 3 are too large in size; 4 of 4 have the right sign. This missed our marks. Their trends across dopants, and the solution energies, are unchecked. A search with twice the effort, from another seed, found a lower form, by over 0.05 eV a cell, in 3 of 35 of the dopants' depths that keep their phase. The largest gain was 1.05 eV a cell, or 70% of their mean solution energy."], "members": [{"member": "2 Al for Hf and 1 O vacancy", "note": "Its record lists doubts. Its top is the polarisation's negative face.", "r²SCAN+rVV10": -1.35, "r²SCAN": -1.331, "PBEsol": -1.201, "LDA": -1.246, "one-shot HSE06": -1.401}, {"member": "2 La for Hf and 1 O vacancy", "note": "Its record lists doubts. Its top is the polarisation's negative face.", "r²SCAN+rVV10": -2.366, "r²SCAN": -2.35, "PBEsol": -2.151, "LDA": -2.239, "one-shot HSE06": -2.375}, {"member": "2 Y for Hf and 1 O vacancy", "note": "Its record lists doubts. Its top is the polarisation's negative face.", "r²SCAN+rVV10": -1.748, "r²SCAN": -1.734, "PBEsol": -1.607, "LDA": -1.643, "one-shot HSE06": -1.762}, {"member": "1 Si for Hf", "note": "Its top is the polarisation's negative face.", "r²SCAN+rVV10": -1.651, "r²SCAN": -1.686, "PBEsol": -1.57, "LDA": -1.663, "one-shot HSE06": -1.819}], "agreement": {"margin": 0.03, "all methods": {"on_each_member's_sign": {"agree": 4, "disagree": 0}, "on_each_pair's_order": {"agree": 5, "disagree": 1}}, "r²SCAN against r²SCAN+rVV10": {"on_each_member's_sign": {"agree": 4, "disagree": 0}, "on_each_pair's_order": {"agree": 6, "disagree": 0}, "mean_difference": 0.0035, "mean_absolute_difference_as_percent_of_the_mean_size": 1.2, "mean_absolute_difference_in_changes_between_members_as_percent_of_their_mean_size": 5.2}, "PBEsol against r²SCAN+rVV10": {"on_each_member's_sign": {"agree": 4, "disagree": 0}, "on_each_pair's_order": {"agree": 6, "disagree": 0}, "mean_difference": 0.147, "mean_absolute_difference_as_percent_of_the_mean_size": 8.2, "mean_absolute_difference_in_changes_between_members_as_percent_of_their_mean_size": 13.0}, "LDA against r²SCAN+rVV10": {"on_each_member's_sign": {"agree": 4, "disagree": 0}, "on_each_pair's_order": {"agree": 5, "disagree": 0, "too_close_to_tell": 1}, "mean_difference": 0.081, "mean_absolute_difference_as_percent_of_the_mean_size": 4.9, "mean_absolute_difference_in_changes_between_members_as_percent_of_their_mean_size": 13.3}, "one-shot HSE06 against r²SCAN+rVV10": {"on_each_member's_sign": {"agree": 4, "disagree": 0}, "on_each_pair's_order": {"agree": 5, "disagree": 1}, "mean_difference": -0.0605, "mean_absolute_difference_as_percent_of_the_mean_size": 3.4, "mean_absolute_difference_in_changes_between_members_as_percent_of_their_mean_size": 16.3}}}, {"quantity": "the solution energy in the middle, against the dopants' and the host's own compounds, in eV for each atom of the first-named dopant", "methods_and_checks": ["Single points, in VASP unless another code is named, on r²SCAN+rVV10 structures that the learned potential PET-MAD searched, at 0 K with static nuclei. One-shot HSE06 is HSE06's energy and levels on r²SCAN+rVV10's orbitals, without self-consistency. Each member is in the lowest form that was found to keep its phase and its dopants' depth, and their sites in those needn't be alike. r²SCAN+rVV10's segregation energies, against 4 estimated from annealed surfaces (Y in ZrO2 and Al2O3, Ca in MgO and Mg in Al2O3): 143% off on average (our mark is 50%), and 3 are too large in size; 4 of 4 have the right sign. This missed our marks. Their trends across dopants, and the solution energies, are unchecked. A search with twice the effort, from another seed, found a lower form, by over 0.05 eV a cell, in 3 of 35 of the dopants' depths that keep their phase. The largest gain was 1.05 eV a cell, or 70% of their mean solution energy."], "members": [{"member": "2 Al for Hf and 1 O vacancy", "note": "Its record lists doubts. Its top is the polarisation's negative face.", "r²SCAN+rVV10": 1.699, "r²SCAN": 1.602, "PBEsol": 1.496, "LDA": 1.683, "one-shot HSE06": 1.571}, {"member": "2 La for Hf and 1 O vacancy", "note": "Its record lists doubts. Its top is the polarisation's negative face.", "r²SCAN+rVV10": 0.797, "r²SCAN": 0.774, "PBEsol": 0.616, "LDA": 0.548, "one-shot HSE06": 0.694}, {"member": "2 Y for Hf and 1 O vacancy", "note": "Its record lists doubts. Its top is the polarisation's negative face.", "r²SCAN+rVV10": 0.62, "r²SCAN": 0.616, "PBEsol": 0.54, "LDA": 0.47, "one-shot HSE06": 0.582}, {"member": "1 Si for Hf", "note": "Its top is the polarisation's negative face.", "r²SCAN+rVV10": 2.153, "r²SCAN": 2.303, "PBEsol": 1.976, "LDA": 1.831, "one-shot HSE06": 2.446}], "agreement": {"margin": 0.03, "all methods": {"on_each_member's_sign": {"agree": 4, "disagree": 0}, "on_each_pair's_order": {"agree": 6, "disagree": 0}}, "r²SCAN against r²SCAN+rVV10": {"on_each_member's_sign": {"agree": 4, "disagree": 0}, "on_each_pair's_order": {"agree": 6, "disagree": 0}, "mean_difference": 0.0065, "mean_absolute_difference_as_percent_of_the_mean_size": 5.2, "mean_absolute_difference_in_changes_between_members_as_percent_of_their_mean_size": 13.8}, "PBEsol against r²SCAN+rVV10": {"on_each_member's_sign": {"agree": 4, "disagree": 0}, "on_each_pair's_order": {"agree": 6, "disagree": 0}, "mean_difference": -0.16, "mean_absolute_difference_as_percent_of_the_mean_size": 12.2, "mean_absolute_difference_in_changes_between_members_as_percent_of_their_mean_size": 6.8}, "LDA against r²SCAN+rVV10": {"on_each_member's_sign": {"agree": 4, "disagree": 0}, "on_each_pair's_order": {"agree": 6, "disagree": 0}, "mean_difference": -0.184, "mean_absolute_difference_as_percent_of_the_mean_size": 14.0, "mean_absolute_difference_in_changes_between_members_as_percent_of_their_mean_size": 18.5}, "one-shot HSE06 against r²SCAN+rVV10": {"on_each_member's_sign": {"agree": 4, "disagree": 0}, "on_each_pair's_order": {"agree": 6, "disagree": 0}, "mean_difference": 0.006, "mean_absolute_difference_as_percent_of_the_mean_size": 10.7, "mean_absolute_difference_in_changes_between_members_as_percent_of_their_mean_size": 24.1}}}, {"quantity": "the solution energy in the top layer, against the dopants' and the host's own compounds, in eV for each atom of the first-named dopant", "methods_and_checks": ["Single points, in VASP unless another code is named, on r²SCAN+rVV10 structures that the learned potential PET-MAD searched, at 0 K with static nuclei. One-shot HSE06 is HSE06's energy and levels on r²SCAN+rVV10's orbitals, without self-consistency. Each member is in the lowest form that was found to keep its phase and its dopants' depth, and their sites in those needn't be alike. r²SCAN+rVV10's segregation energies, against 4 estimated from annealed surfaces (Y in ZrO2 and Al2O3, Ca in MgO and Mg in Al2O3): 143% off on average (our mark is 50%), and 3 are too large in size; 4 of 4 have the right sign. This missed our marks. Their trends across dopants, and the solution energies, are unchecked. A search with twice the effort, from another seed, found a lower form, by over 0.05 eV a cell, in 3 of 35 of the dopants' depths that keep their phase. The largest gain was 1.05 eV a cell, or 70% of their mean solution energy."], "members": [{"member": "2 Al for Hf and 1 O vacancy", "note": "Its record lists doubts. Its top is the polarisation's negative face.", "r²SCAN+rVV10": 0.532, "r²SCAN": 0.488, "PBEsol": 0.473, "LDA": 0.561, "one-shot HSE06": 0.458}, {"member": "2 La for Hf and 1 O vacancy", "note": "Its record lists doubts. Its top is the polarisation's negative face.", "r²SCAN+rVV10": -1.065, "r²SCAN": -1.048, "PBEsol": -1.013, "LDA": -1.123, "one-shot HSE06": -1.109}, {"member": "2 Y for Hf and 1 O vacancy", "note": "Its record lists doubts. Its top is the polarisation's negative face.", "r²SCAN+rVV10": -0.721, "r²SCAN": -0.69, "PBEsol": -0.643, "LDA": -0.682, "one-shot HSE06": -0.684}, {"member": "1 Si for Hf", "note": "Its top is the polarisation's negative face.", "r²SCAN+rVV10": 0.767, "r²SCAN": 0.845, "PBEsol": 0.796, "LDA": 0.785, "one-shot HSE06": 0.987}], "agreement": {"margin": 0.03, "all methods": {"on_each_member's_sign": {"agree": 4, "disagree": 0}, "on_each_pair's_order": {"agree": 6, "disagree": 0}}, "r²SCAN against r²SCAN+rVV10": {"on_each_member's_sign": {"agree": 4, "disagree": 0}, "on_each_pair's_order": {"agree": 6, "disagree": 0}, "mean_difference": 0.0205, "mean_absolute_difference_as_percent_of_the_mean_size": 5.5, "mean_absolute_difference_in_changes_between_members_as_percent_of_their_mean_size": 5.6}, "PBEsol against r²SCAN+rVV10": {"on_each_member's_sign": {"agree": 4, "disagree": 0}, "on_each_pair's_order": {"agree": 6, "disagree": 0}, "mean_difference": 0.025, "mean_absolute_difference_as_percent_of_the_mean_size": 7.1, "mean_absolute_difference_in_changes_between_members_as_percent_of_their_mean_size": 6.4}, "LDA against r²SCAN+rVV10": {"on_each_member's_sign": {"agree": 4, "disagree": 0}, "on_each_pair's_order": {"agree": 6, "disagree": 0}, "mean_difference": 0.007, "mean_absolute_difference_as_percent_of_the_mean_size": 4.7, "mean_absolute_difference_in_changes_between_members_as_percent_of_their_mean_size": 4.5}, "one-shot HSE06 against r²SCAN+rVV10": {"on_each_member's_sign": {"agree": 4, "disagree": 0}, "on_each_pair's_order": {"agree": 6, "disagree": 0}, "mean_difference": 0.0347, "mean_absolute_difference_as_percent_of_the_mean_size": 12.2, "mean_absolute_difference_in_changes_between_members_as_percent_of_their_mean_size": 14.3}}}, {"quantity": "the change in the top's vacuum level over the bottom's, with the dopants in the top layer, in eV", "methods_and_checks": ["Single points, in VASP unless another code is named, on r²SCAN+rVV10 structures that the learned potential PET-MAD searched, at 0 K with static nuclei. One-shot HSE06 is HSE06's energy and levels on r²SCAN+rVV10's orbitals, without self-consistency. Each member is in the lowest form that was found to keep its phase and its dopants' depth, and their sites in those needn't be alike. It hasn't been checked against measurements. A search with twice the effort, from another seed, found a lower form, by over 0.05 eV a cell, in 3 of 35 of the dopants' depths that keep their phase. The largest gain was 1.05 eV a cell, or 70% of their mean solution energy. With hydrogen on the faces, the levels depend on which of several nearly tied arrangements is lowest. In 33 of our first 94 watered films with several forms, those within 0.1 eV of each other differed by over 0.5 eV in the vacuum's step, and by up to 1.9 eV, or 30% of an ionisation energy. A doped film often has several nearly tied forms, and which is lowest can change the vacuum's step by 1 eV, or as much as its whole size."], "members": [{"member": "2 Al for Hf and 1 O vacancy", "note": "Its record lists doubts. Its top is the polarisation's negative face.", "r²SCAN+rVV10": 0.1, "r²SCAN": 0.1, "PBEsol": 0.1, "LDA": 0.1}, {"member": "2 La for Hf and 1 O vacancy", "note": "Its record lists doubts. Its top is the polarisation's negative face.", "r²SCAN+rVV10": -0.6, "r²SCAN": -0.6, "PBEsol": -0.57, "LDA": -0.59}, {"member": "2 Y for Hf and 1 O vacancy", "note": "Its record lists doubts. Its top is the polarisation's negative face.", "r²SCAN+rVV10": -0.47, "r²SCAN": -0.47, "PBEsol": -0.44, "LDA": -0.45}, {"member": "1 Si for Hf", "note": "Its top is the polarisation's negative face.", "r²SCAN+rVV10": 0.3, "r²SCAN": 0.3, "PBEsol": 0.28, "LDA": 0.28}], "agreement": {"margin": 0.05, "all methods": {"on_each_member's_sign": {"agree": 4, "disagree": 0}, "on_each_pair's_order": {"agree": 6, "disagree": 0}}, "r²SCAN against r²SCAN+rVV10": {"on_each_member's_sign": {"agree": 4, "disagree": 0}, "on_each_pair's_order": {"agree": 6, "disagree": 0}, "mean_difference": 0.0, "mean_absolute_difference_as_percent_of_the_mean_size": 0.0, "mean_absolute_difference_in_changes_between_members_as_percent_of_their_mean_size": 0.0}, "PBEsol against r²SCAN+rVV10": {"on_each_member's_sign": {"agree": 4, "disagree": 0}, "on_each_pair's_order": {"agree": 6, "disagree": 0}, "mean_difference": 0.01, "mean_absolute_difference_as_percent_of_the_mean_size": 5.4, "mean_absolute_difference_in_changes_between_members_as_percent_of_their_mean_size": 5.5}, "LDA against r²SCAN+rVV10": {"on_each_member's_sign": {"agree": 4, "disagree": 0}, "on_each_pair's_order": {"agree": 6, "disagree": 0}, "mean_difference": 0.0025, "mean_absolute_difference_as_percent_of_the_mean_size": 3.4, "mean_absolute_difference_in_changes_between_members_as_percent_of_their_mean_size": 4.0}}}]}